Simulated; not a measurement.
{"formula": "SbXe2F9", "space_group": "Cc", "property": "effective masses", "method": {"name": "r²SCAN+rVV10 without spin–orbit coupling or phonons, as the bare bands' conductivity masses, averaged over each edge's carriers at 300 K", "program": "The DFT code and BoltzTraP2 26.3.1"}, "notes": ["A carrier's mass is the harmonic mean over directions.", "The distance to the next band is the least at one k-point, among the states within 0.1 eV of the edge.", "A density-of-states mass gives the effective density of states at 300 K, and can lie under the conductivity mass where a band isn't parabolic.", "Spin–orbit coupling on its heavy atoms can change the masses markedly.", "Values are capped at 50 mₑ. A heavier mass is only rough, and the interpolation's noise can make it far too light.", "Coordinates of k are in the reciprocal axes of the conventional cell.", "The remaining notes are on the crystal's structure and ground state.", "In a crystal of molecules, the gap in r²SCAN+rVV10 was typically 35 to 45% narrower than by G₀W₀ in our tests.", "With spin–orbit coupling a gap in r²SCAN+rVV10 is usually too narrow, so it needn't be nearer the real one than the gap without."], "caution": "Some of these results are doubtful; see the notes after them.", "structure": {"cell": {"a": 14.197, "b": 8.089, "c": 9.732, "beta": 130.21}, "sites": [["Sb", "4a", 0, 0.1249, 0], ["Xe", "4a", 0.1724, 0.4174, 0.5299], ["Xe", "4a", 0.3054, 0.0954, 0.9556], ["F", "4a", 0.0349, 0.1041, 0.5516], ["F", "4a", 0.0674, 0.1642, 0.2399], ["F", "4a", 0.0891, 0.461, 0.8068], ["F", "4a", 0.1602, 0.158, 0.0769], ["F", "4a", 0.2825, 0.2935, 0.7877], ["F", "4a", 0.3354, 0.0796, 0.6153], ["F", "4a", 0.3404, 0.3989, 0.4255], ["F", "4a", 0.4355, 0.4099, 0.2613], ["F", "4a", 0.4691, 0.1453, 0.4492]], "relaxed_in": "r²SCAN+rVV10", "starting_structure": "a calculated one from the Materials Project"}, "values": {"electron_mass_mₑ": 2.0, "electron_masses_by_direction_mₑ": {"at 18° from the normal to the ab plane": 1.2, "along b": 2.3, "at 18° from a": 5.6}, "electron_density_of_states_mass_mₑ": 2.2, "effective_density_of_conduction_states_at_300_K_per_cm3": 8e+19, "conduction_bottom_at": "Γ", "distance_to_the_next_conduction_band_eV": 0.19, "hole_mass_mₑ": 29, "hole_masses_by_direction_mₑ": {"at 10° from the normal to the bc plane": 15, "at 10° from c": 40, "along b": "over 50"}, "hole_density_of_states_mass_mₑ": 23, "effective_density_of_valence_states_at_300_K_per_cm3": 2.7e+21, "valence_top_at": "Γ", "distance_to_the_next_valence_band_eV": 0.0}, "ground_state": {"method": "r²SCAN+rVV10", "program": "dft", "energy_above_hull_meV_per_atom": 0, "magnetic_order": "none"}, "notes_on_the_results": {"notes": ["Holes, whose edge lies at Γ: 15.2 mₑ at 10° from the normal to the bc plane, 40.5 at 10° from c and 73 along b, with a harmonic mean of 28.8. Their density-of-states mass, with all bands and valleys, is 22.8 mₑ. At the edge's own wavevector, the next band lies 0.05 eV lower. Among the states within 0.1 eV of the edge, that vertical distance falls to zero.", "With spin–orbit coupling the valence top is at a point near k = (0.54, 0.21, 0.17), so the holes' masses may differ from these."], "on_the_method": {"known_error": "We have no test on crystals of molecules or on bands as narrow as its holes', whose masses depend strongly on the functional, and whose real carriers often hop as small polarons."}}, "run_times": {"this_property": ["r²SCAN+rVV10 single point with band energies, 5 runs (24 atoms, 3×3×3 k-mesh): from 22 s (bands at 39 k-points) to 1.9 min (bands at 320 k-points) on 16 vCPUs (Intel Xeon), summing to 5.3 min.", "r²SCAN+rVV10 single point with band energies (24 atoms, 3×3×3 k-mesh, bands at 1 k-point): 24 s on 4 vCPUs (Intel Xeon).", "BoltzTraP2, band interpolation and Boltzmann transport (24 atoms, 10 bands, 416 irreducible k-points): 8 s on 4 vCPUs (AMD EPYC).", "Together these used 87 vCPU-minutes."]}}